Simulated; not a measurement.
{"formula": "Na3ErSc2Se6", "space_group": "C2/m", "property": "band gap", "method": {"name": "HSE06, without phonons or spin–orbit coupling", "program": "our DFT code", "known_error": "In our tests on six semiconductors with 4f electrons in the core, HSE06's gap was narrower than the measured one, mostly an edge of absorption, by 0.35 eV on average and by up to 0.6."}, "notes": ["HSE06's band edges were sought on its k-mesh, at points where the ground state's bands lie at or near their edges, and where its own levels pointed to a narrower gap. So a place that symmetry doesn't fix is usually taken from those bands, and is only rough.", "Real 4f levels can lie within the gap, and absorb light below it.", "Coordinates of k are in the reciprocal axes of the conventional cell.", "The remaining notes are on the crystal's structure and ground state.", "Er is calculated as trivalent, with its 4f electrons held in the core, so their moment and levels are left out. Its PAW file is pslibrary's, regenerated with an added f projector that was set by agreement with VASP."], "structure": {"cell": {"a": 6.897, "b": 11.948, "c": 7.266, "beta": 108.47}, "sites": [["Na", "2a", 0, 0, 0], ["Na", "4g", 0, 0.3351, 0], ["Er", "2d", 0, 0.5, 0.5], ["Sc", "4h", 0, 0.167, 0.5], ["Se", "4i", 0.2314, 0, 0.7227], ["Se", "8j", 0.2457, 0.3286, 0.7225]], "relaxed_in": "r²SCAN", "starting_structure": "a calculated one from the Alexandria database"}, "values": {"band_gap_eV": 2.36, "gap_type": "indirect", "valence_top_at": "Γ", "conduction_bottom_at": "zone-boundary point k = (0, 1, 0)", "least_direct_gap_eV": 2.98, "least_direct_gap_at": "near k = (0.01, 0.76, 0)"}, "ground_state": {"method": "r²SCAN", "program": "our DFT code", "energy_above_hull_meV_per_atom": 4, "band_gap_eV": 1.82, "magnetic_order_without_4f_moments": "none"}, "run_times": {"this_property": ["Our DFT code, HSE06 single point with band energies (12 atoms, 36 k-points, bands at 4 k-points): 71 s on 16 vCPUs (AMD EPYC)."]}}